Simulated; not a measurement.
{"formula": "Ti2Ni2Sn", "space_group": "Cmmm", "property": "plasma frequency and Fermi velocity", "method": {"name": "r²SCAN", "program": "The DFT code and BoltzTraP2 26.3.1", "known_error": "In our tests on 28 metals, its plasma frequencies missed the measured ones by 13% in the median and were mostly too high, most of all in the magnets Fe and FeSn, at 1.7 and 2.6 times the measured."}, "notes": ["BoltzTraP2 interpolated the bands from 432 irreducible k-points. The sums over the Fermi surface are at 300 K, without spin–orbit coupling. The plasma frequency is Drude's, unscreened. All electrons are taken to have one mean free path λ, which isn't calculated. Correlations that make electrons heavier are left out."], "structure": {"cell": {"a": 3.883, "b": 12.842, "c": 3.073}, "sites": [["Ti", "4i", 0, 0.1448, 0], ["Ni", "4j", 0, 0.3037, 0.5], ["Sn", "2c", 0.5, 0, 0.5]], "relaxed_in": "r²SCAN", "starting_structure": "a calculated one from the Alexandria database"}, "values": {"plasma_frequency_eV": 3.9, "rms_fermi_velocity_1e5_m_per_s": 4.04, "resistivity_times_mean_free_path_1e-16_ohm_m2": 13.6, "lowest_plasma_frequency_eV": 2.28, "highest_plasma_frequency_eV": 5.42, "resistivity_times_mean_free_path_along_best_axis_1e-16_ohm_m2": 7.46, "resistivity_times_mean_free_path_along_worst_axis_1e-16_ohm_m2": 33.8}, "ground_state": {"method": "r²SCAN", "program": "dft", "energy_above_hull_meV_per_atom": 102, "magnetic_order": "none"}, "notes_on_the_results": {"notes": ["The plasma frequency is 5.42 eV along c, 3.31 along a and 2.28 along b, with a root mean square of 3.90. On their own k-mesh, these sums have 0.55 states per eV and atom at the Fermi level.", "The resistivity times λ is 7.46 × 10⁻¹⁶ Ω m² along c, 17.5 along a and 33.8 along b, with a harmonic mean of 13.6.", "The remaining notes are on the crystal's structure and ground state.", "Another structure of this formula, one built by analogy in space group P4_2/mnm, lies 89 meV per atom below the crystal."]}, "run_times": {"this_property": ["r²SCAN single point with band energies, 3 runs (5 atoms, 560 k-points): from 19 s (bands at 161 k-points) to 23 s (bands at 432 k-points) on 4 vCPUs (Intel Xeon), summing to 62 s.", "BoltzTraP2, band interpolation and Boltzmann transport, 2 runs (5 atoms, 5 bands): 5 s (161 irreducible k-points) and 6 s (432 irreducible k-points) on 4 vCPUs (AMD EPYC).", "Together these used 4.9 vCPU-minutes."]}}